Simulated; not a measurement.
{"formula": "Nb2Fe3Zn", "space_group": "R-3m", "property": "electric field gradients and quadrupole couplings", "method": {"name": "r²SCAN", "program": "dft", "known_error": "In our tests on 74 crystals, none a known magnet or with a U, 83 quadrupole couplings lay typically 10% from the measured ones, but small ones can be far off, and in four salts with nearly degenerate d orbitals Fe's Mössbauer splittings were mostly 1.6 to 3 times too large."}, "notes": ["The gradients are for atoms at rest. Vzz is the tensor's principal value of largest size. A coupling is the size of eQVzz/h, for the isotope's tabulated quadrupole moment Q (Stone, IAEA, INDC(NDS)-0833, 2021).", "The gradients are those of the magnetic state, whose order, uneven filling of the orbitals or slight distortion can give a site a gradient or an asymmetry that the structure's symmetry forbids. Where it makes a site's atoms differ, the largest is given. An NQR line leaves out the hyperfine field of that order, which would split it.", "The remaining notes are on the crystal's structure and ground state.", "r²SCAN puts the magnetic metals Cr, Fe and Co too low in energy beside many of their compounds, so one that has been made can seem unstable, most of all where that element is among its competing phases.", "r²SCAN can give a metal moments that are too large, or that the real one lacks, and can choose the wrong order."], "caution": "Some of these results are doubtful; see the notes after them.", "values": {"sites": {"Nb": {"Vzz_1e21_V_per_m2": 0.81, "asymmetry": 0.0, "Vzz_axis": "along c (towards a neighbouring Nb)", "isotope": "93Nb", "quadrupole_coupling_size_MHz": 6.25, "highest_NQR_line_MHz": 1.04}, "Fe": {"Vzz_1e21_V_per_m2": -4.95, "asymmetry": 0.12}, "Zn": {"Vzz_1e21_V_per_m2": -2.16, "asymmetry": 0.0, "isotope": "67Zn", "quadrupole_coupling_size_MHz": 6.37, "highest_NQR_line_MHz": 1.91}}}, "structure": {"cell": {"a": 4.851, "c": 12.181}, "sites": [["Nb", "6c", 0, 0, 0.3747], ["Fe", "9d", 0.5, 0, 0.5], ["Zn", "3a", 0, 0, 0]], "relaxed_in": "r²SCAN", "starting_structure": "a calculated one from the Alexandria database"}, "ground_state": {"method": "r²SCAN", "program": "dft", "energy_above_hull_meV_per_atom": 31, "magnetic_order": "antiferromagnetic"}, "notes_on_the_results": {"notes": ["By Löwdin's projections, Nb's d orbitals hold 4.54 electrons, and dxy + dx²−y² − (dxz + dyz)/2 − dz² is +0.04, with z along the axis of Vzz. These counts move charge from anions to cations, so they compare only between sites with like neighbours, and to about 0.03 electron. A positive imbalance makes Vzz more positive, but uneven p orbitals, which aren't counted, often outweigh it.", "At Fe and Zn, a coarser mesh of k-points may change the gradient by up to a quarter, or by 0.04 × 10²¹ V/m² where it is small."]}, "run_times": {"this_property": ["r²SCAN single point with electric field gradients, 2 runs (12 atoms, spin-polarised): 11 s (500 k-points) and 19 s (1,323 k-points) on 16 vCPUs (AMD EPYC).", "r²SCAN single point (12 atoms, 500 k-points, spin-polarised): 17 s on 16 vCPUs (AMD EPYC).", "Together these used 13 vCPU-minutes."]}}